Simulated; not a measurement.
{"formula": "Ca2AuGa", "space_group": "Amm2", "property": "optical response and colour of a metal", "method": {"name": "r²SCAN", "program": "dft", "known_error": "In our tests on 21 metals, its reflectance near 633 nm missed the measured one by 4 percentage points in the median, but by 19 to 28 in copper, TiN and AuAl₂, and in an earlier test by 38 in VN."}, "notes": ["The spectrum is that of independent particles, without local fields or spin–orbit coupling. The free electrons' damping isn't calculated, but taken as 0.1 eV. The transitions between bands are smeared by 0.1 eV, and their lifetimes, which would smooth peaks and dips, are left out.", "A reflectance is a flat surface's at normal incidence, and the colour is that of its mirror reflection in daylight. They and ε are means over polarisations. The film is free-standing and has that mean ε, and the sunlight is AM1.5G. The sphere is far smaller than the wavelength, and a value for a range is a mean over photon energy.", "r²SCAN puts the filled d bands of Au too high, so any transitions from them begin too low, in a true metal by some tenths of an eV.", "The lowest plasmon is taken as the first energy at which ε₁ rises through zero with an ε₂ under 2, or under 5 if that zero is sharp. The strongest peak of energy loss can lie far higher. Over 8 eV ε₁ often grazes zero, so the plasmon can be many eV wide, and another zero could have counted. Its energy hasn't been tested against measurement."], "values": {"unscreened_plasma_energy_of_free_electrons_eV": 4.58, "least_unscreened_plasma_energy_over_polarisations_eV": 3.28, "polarisation_of_plasmon_and_onset": "along a", "lowest_plasmon_eV": 11.49, "interband_onset_eV": null, "reflectance_percent": {"450 nm": 43, "550 nm": 58, "633 nm": 62, "650 nm": 64}, "permittivity_at_633_nm": {"ε1": -6.3, "ε2": 9.5}, "interband_ε2": {"0.5 eV": 37, "0.75 eV": 38, "1 eV": 24, "1.25 eV": 17, "1.5 eV": 12, "2 eV": 9.0, "3 eV": 5.4, "5 eV": 4.9}, "plasmonic_quality_−ε1/ε2_at_633_nm": 0.66, "colour_CIELAB": {"L*": 81, "a*": -2, "b*": 14, "C*": 14}, "sunlight_absorbed_by_an_opaque_piece_percent": 36, "daylight_through_a_10_nm_film_percent": 45, "width_of_hyperbolic_range_eV": 0.0, "absorption_of_a_small_sphere_in_water_um2_per_um3": {"400 to 700 nm": 39, "700 to 1350 nm": 6.0}, "mean_interband_ε2_from_800_to_2500_nm": 25}, "structure": {"cell": {"a": 4.513, "b": 4.158, "c": 10.976}, "sites": [["Ca", "2a", 0, 0, 0], ["Ca", "2b", 0.5, 0, 0.2894], ["Au", "2a", 0, 0, 0.7093], ["Ga", "2b", 0.5, 0, 0.5797]], "relaxed_in": "r²SCAN", "starting_structure": "a calculated one from the Open Quantum Materials Database"}, "ground_state": {"method": "r²SCAN", "program": "dft", "energy_above_hull_meV_per_atom": 46, "magnetic_order": "none"}, "notes_on_the_results": {"notes": ["The free electrons' plasma energy is 4.58 eV (5.4 along a, 4.7 along b and 3.3 along c). The plasmon is given for light polarised along a, where the crystal conducts best. That polarisation's ε₁ first rises through zero at 3.30 eV, but with an ε₂ of 5.9 that is too damped to count as a plasmon. The lowest zero that is sharp, or has little loss, is the plasmon at 11.49 eV.", "Up to 8 eV, the mean ε₂ of the transitions between bands has a local peak of 5.9 at 5.5 eV. For light polarised along a, the ε₂ of the transitions between bands is already over 1 at 0.3 eV, the lowest energy that is looked at, so no onset is given. A clear window, in which it stays under 1 just above the plasmon, is looked for only where the plasmon lies under 5 eV.", "At 633 nm, by axis, ε is −9.1 + 8.0i along a, −5.9 + 5.0i along b and −3.8 + 15i along c. Depending on the polarisation, it reflects 69% along a, 64% along b and 55% along c, a contrast of 14 points.", "Between 0.5 and 5 eV, a small sphere of it in water absorbs with its most prominent peak at 3.92 eV, where its cross-section for each volume is 72 μm² per μm³ and ε is −2.4 + 3.8i for the polarisation that absorbs most. The sphere's plasmon needs ε₁ near −3.5 and a small ε₂.", "From 3.66 eV to 4.67 eV, ε₁ is negative for one polarisation and positive for another, and that is the widest of several such stretches. But to count as hyperbolic it has to be larger in size than ε₂ in both, and no such range is 0.05 eV wide. Within that stretch it comes nearest at 4.12 eV, where ε is 0.00 + 5.0i along a, 1.5 + 3.5i along b and −1.4 + 3.0i along c."]}, "run_times": {"this_property": ["r²SCAN single point with independent-particle optics (4 atoms, 576 k-points, 68 bands, k·p interpolation between the k-points): 53 s on 4 vCPUs (AMD EPYC)."]}}